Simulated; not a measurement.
{"material": "amorphous SiO₂/largely crystalline HfO₂ with an oxide layer of 50% Ag and 50% V", "family": "dipole layers between amorphous silica and largely crystalline hafnia", "design": {"dopant": "Ag", "codopant": "V", "share": 50}, "added_cations_1e14_per_cm2": {"Ag": 3.63, "V": 3.63}, "method": "Learned potentials made this structure. NEP89 quenched the two films, and PET-MAD relaxed them, and then, with every mass set to 25 u, melted the middle of the stack at 5000 K, held it at 3200 K for 4.5 ps, cooled it to 1400 K in 9 ps and then to 100 K, and relaxed it. r²SCAN at 500 eV (PAW, Γ point, dipole correction) then relaxed it for up to 12 steps, towards 0.12 eV/Å. Atoms tagged 0 stayed where the potentials put them, and those tagged 2 moved as one body. The undoped stacks' and crystalline oxides' values were calculated beforehand in the DFT code, with the same PAW files. A threshold shift is the vacuum step of a blank, which is the same stack with a layer of HfO₂, less this stack's.", "check_against_measurements": "This method missed its check: for six elements, differences between mean shifts were 0.32 V off, where 0.25 was allowed and predicting no change gives 0.44. That supports a large change's direction, and not its size. The other quantities are unchecked. No measured shift was compared for Ag. No measured shift was compared for V.", "limits": "There is no silicon channel, gate metal or fixed charge, and the layer was put at the interface by hand. The potentials have no explicit long-range electrostatics. PET-MAD's energies favour large dipoles more than r²SCAN's do, so it probably exaggerates differences between layers. The slab's free faces can set its gap. The melt's height is fixed by an assumed volume for each oxide, which the added thickness mostly repeats.", "note": "This is one small glass. Its step scatters from glass to glass by 0.6 to 1.2 V, depending on the layer, so only the mean of many is a prediction. A state's shares are as the DFT code divides it among the atoms, and another division would give other shares.", "zero_of_the_shifts": "The blank only adds HfO₂ to HfO₂, which should shift nothing, yet its vacuum step lies 0.26 ± 0.05 V from that of the stack with no layer, for an unknown cause. So the zero of these shifts is unsure by about that much, and those from the blank were mostly more negative than the measured ones.", "threshold_shift_of_all_cells_V": {"mean": -0.588, "standard_error": 0.077, "cells": 123, "mean_from_the_stack_with_no_layer": -0.32}, "r2SCAN": {"vacuum_step_hafnia_less_silica_eV": -1.623, "slab_gap_eV": 1.409, "highest_filled_state_shares": {"O": 0.4, "Si": 0.0, "Hf": 0.04, "Ag": 0.56, "V": 0.0}, "lowest_empty_state_shares": {"O": 0.25, "Si": 0.01, "Hf": 0.02, "Ag": 0.0, "V": 0.72}, "threshold_shift_V": 0.254, "largest_force_left_eV_per_angstrom": 0.118, "dopants": {"Ag": {"effective_coordination_number": 4.39, "oxygen_bond_angstrom": 2.424, "share_of_its_oxygens_on_Si": 0.35, "share_of_its_oxygens_on_Hf": 0.76}, "V": {"effective_coordination_number": 4.19, "oxygen_bond_angstrom": 1.756, "share_of_its_oxygens_on_Si": 0.41, "share_of_its_oxygens_on_Hf": 0.47}}, "Si_O_Si_bridges": 43, "oxygens_on_one_Si": 10, "O_O_bonds": 0}, "structure_from_the_learned_potentials": {"cell_angstrom": [10.5, 10.5, 29.0], "elements": "O O Si O O O O Si Si O O Si O O O Si O O Si Si Si O O Si O O O Si O O Si Si O O O O O Si Si O O O Si Si O O Si O O Si O O O O O O O O O Si O Si Si O O O O Si Si O O Si Hf O O O Hf Hf O O O Hf O Hf O Hf Hf O O Hf Hf O O O O Hf O O O O Hf Hf O Hf Hf O O O O O O O O O Hf Hf Hf Hf O O O O O Hf O O Hf O O O O Hf O O O Hf Hf O O O Hf O O O Ag O O Ag O O O V O O O O V O V Ag Ag O O V", "tags": "10001011101011000110110111110011001110110101000100010101111001010000100011221212111121222222212221121212211211221112122212211111111212221122122111111111111111111111", "positions_angstrom": [[0.053, 2.329, 12.127], [0.514, 7.755, 7.936], [7.578, 5.099, 5.974], [5.448, 2.96, 7.328], [9.889, 10.251, 15.485], [6.96, 9.418, 5.757], [0.446, 7.319, 11.803], [7.47, 0.848, 12.182], [2.972, 0.331, 9.514], [1.35, 4.02, 5.39], [1.601, 9.26, 13.369], [0.034, 3.964, 6.374], [1.736, 0.914, 10.41], [4.19, 9.136, 12.898], [3.249, 5.728, 5.62], [6.077, 6.374, 8.228], [7.47, 6.648, 5.4], [9.885, 6.184, 9.673], [1.408, 2.281, 11.251], [3.808, 7.034, 6.384], [3.223, 3.869, 12.913], [2.711, 2.461, 12.272], [5.039, 7.69, 5.555], [8.812, 9.491, 14.491], [1.519, 3.506, 10.178], [5.873, 0.563, 12.315], [7.812, 0.761, 10.6], [7.254, 7.877, 10.431], [6.71, 7.757, 7.661], [0.316, 5.029, 7.566], [7.999, 0.093, 9.15], [3.11, 9.41, 14.044], [4.504, 6.445, 7.758], [2.979, 3.756, 7.461], [7.851, 2.362, 12.56], [4.079, 10.157, 10.485], [9.802, 4.959, 12.037], [4.164, 3.02, 8.285], [9.713, 6.382, 11.264], [9.658, 8.261, 13.826], [4.05, 3.232, 5.137], [2.008, 5.924, 9.344], [5.555, 2.891, 5.722], [0.646, 7.925, 13.278], [9.461, 0.794, 8.568], [3.743, 1.508, 8.694], [9.966, 0.881, 7.039], [8.053, 8.983, 9.482], [0.534, 10.145, 6.726], [2.902, 4.169, 5.87], [2.411, 9.718, 8.465], [6.432, 6.594, 9.785], [6.595, 4.036, 5.21], [5.661, 6.458, 13.632], [0.008, 2.388, 6.762], [5.134, 9.92, 16.475], [6.156, 8.715, 11.253], [4.759, 3.851, 13.432], [2.971, 5.002, 11.758], [0.559, 6.25, 8.577], [9.084, 4.483, 5.808], [5.052, 9.784, 11.714], [1.488, 8.949, 7.38], [4.099, 4.023, 9.602], [8.576, 0.774, 6.228], [6.12, 1.372, 5.547], [6.996, 5.216, 7.51], [7.029, 0.372, 6.483], [2.665, 4.67, 10.166], [2.605, 8.134, 6.494], [6.599, 0.377, 8.107], [6.583, 7.89, 6.037], [1.57, 1.785, 18.527], [3.488, 9.318, 19.567], [6.483, 5.586, 23.855], [1.564, 0.338, 22.049], [6.049, 3.691, 17.382], [2.675, 9.085, 22.33], [2.733, 5.597, 20.213], [9.341, 3.836, 21.85], [6.284, 4.925, 15.773], [1.549, 5.876, 18.638], [1.705, 9.104, 16.768], [8.892, 3.834, 19.631], [4.041, 2.088, 23.819], [4.358, 1.2, 16.092], [0.089, 0.335, 23.436], [4.094, 0.339, 21.855], [9.29, 2.088, 23.81], [2.678, 2.088, 22.339], [7.925, 5.585, 22.327], [9.288, 5.591, 23.806], [6.484, 9.081, 23.855], [2.823, 1.972, 20.193], [1.232, 2.086, 23.863], [5.34, 0.332, 23.44], [4.092, 3.835, 21.855], [8.498, 9.101, 20.237], [7.92, 3.708, 17.934], [6.81, 3.833, 22.048], [3.71, 8.851, 17.615], [5.338, 7.333, 23.433], [6.155, 1.997, 16.215], [5.339, 3.834, 23.44], [7.927, 2.085, 22.332], [7.966, 5.621, 20.229], [2.816, 6.991, 17.424], [1.561, 3.836, 22.049], [5.087, 4.968, 18.629], [5.475, 7.87, 17.885], [9.339, 7.335, 21.843], [6.811, 0.334, 22.045], [10.24, 5.281, 19.168], [0.49, 7.702, 18.959], [9.142, 0.51, 19.678], [0.086, 3.836, 23.438], [6.86, 9.239, 17.445], [2.675, 5.588, 22.333], [1.231, 5.588, 23.857], [9.343, 0.34, 21.848], [8.493, 7.869, 17.878], [4.089, 7.333, 21.849], [6.484, 2.082, 23.859], [4.533, 0.552, 19.719], [7.974, 2.049, 20.25], [5.138, 2.434, 18.974], [10.242, 9.187, 17.332], [3.878, 3.312, 16.347], [10.338, 2.373, 19.339], [0.098, 7.405, 16.282], [2.272, 3.799, 18.426], [0.086, 7.335, 23.43], [0.49, 0.026, 18.75], [1.558, 7.336, 22.038], [4.041, 9.084, 23.805], [7.925, 9.084, 22.325], [3.882, 3.877, 19.707], [6.156, 10.282, 19.046], [6.809, 7.335, 22.038], [1.233, 9.082, 23.855], [9.181, 7.213, 19.666], [9.29, 9.086, 23.8], [4.039, 5.588, 23.81], [8.582, 10.496, 17.819], [7.746, 6.608, 16.001], [1.443, 6.854, 14.229], [9.591, 3.313, 14.467], [8.492, 1.857, 16.034], [8.286, 10.395, 13.231], [3.253, 0.432, 14.609], [3.35, 0.719, 17.824], [2.231, 3.768, 16.045], [2.306, 3.987, 14.307], [1.356, 2.337, 16.466], [7.65, 8.968, 15.483], [7.657, 4.707, 13.357], [1.748, 7.361, 15.924], [8.317, 7.186, 11.439], [6.074, 4.979, 14.008], [0.72, 1.195, 14.125], [5.28, 6.962, 19.9], [3.29, 8.289, 15.222], [1.468, 5.254, 16.512], [9.076, 3.576, 12.952]]}, "structure_after_r2SCAN": {"cell_angstrom": [10.5, 10.5, 29.0], "elements": "O O Si O O O O Si Si O O Si O O O Si O O Si Si Si O O Si O O O Si O O Si Si O O O O O Si Si O O O Si Si O O Si O O Si O O O O O O O O O Si O Si Si O O O O Si Si O O Si Hf O O O Hf Hf O O O Hf O Hf O Hf Hf O O Hf Hf O O O O Hf O O O O Hf Hf O Hf Hf O O O O O O O O O Hf Hf Hf Hf O O O O O Hf O O Hf O O O O Hf O O O Hf Hf O O O Hf O O O Ag O O Ag O O O V O O O O V O V Ag Ag O O V", "tags": "10001011101011000110110111110011001110110101000100010101111001010000100011221212111121222222212221121212211211221112122212211111111212221122122111111111111111111111", "positions_angstrom": [[-0.043, 2.464, 11.985], [0.514, 7.755, 7.936], [7.578, 5.099, 5.974], [5.448, 2.96, 7.328], [9.794, 10.485, 15.33], [6.96, 9.418, 5.757], [0.413, 7.512, 11.674], [7.4, 1.043, 12.059], [2.933, 0.356, 9.506], [1.35, 4.02, 5.39], [1.56, 9.48, 13.188], [0.034, 3.964, 6.374], [1.701, 0.98, 10.381], [4.198, 9.304, 12.908], [3.249, 5.728, 5.62], [6.077, 6.374, 8.228], [7.47, 6.648, 5.4], [9.872, 6.182, 9.657], [1.345, 2.373, 11.172], [3.808, 7.034, 6.384], [3.143, 4.004, 12.841], [2.604, 2.591, 12.242], [5.039, 7.69, 5.555], [8.736, 9.715, 14.339], [1.525, 3.571, 10.08], [5.813, 0.726, 12.191], [7.77, 0.869, 10.506], [7.215, 7.933, 10.424], [6.71, 7.757, 7.661], [0.316, 5.029, 7.566], [7.992, 0.117, 9.12], [3.029, 9.651, 13.934], [4.504, 6.445, 7.758], [2.979, 3.756, 7.461], [7.753, 2.573, 12.382], [4.026, 10.165, 10.464], [9.846, 5.136, 12.081], [4.164, 3.02, 8.285], [9.707, 6.504, 11.225], [9.591, 8.504, 13.661], [4.05, 3.232, 5.137], [2.032, 5.982, 9.284], [5.555, 2.891, 5.722], [0.582, 8.166, 13.133], [9.461, 0.794, 8.568], [3.743, 1.508, 8.694], [9.966, 0.881, 7.039], [8.044, 9.016, 9.479], [0.534, 10.145, 6.726], [2.902, 4.169, 5.87], [2.411, 9.718, 8.465], [6.401, 6.636, 9.788], [6.595, 4.036, 5.21], [5.554, 6.574, 13.311], [0.008, 2.388, 6.762], [5.002, 10.254, 16.256], [6.144, 8.804, 11.244], [4.675, 3.942, 13.375], [2.951, 5.114, 11.666], [0.559, 6.25, 8.577], [9.084, 4.483, 5.808], [5.037, 9.884, 11.677], [1.488, 8.949, 7.38], [4.121, 4.046, 9.581], [8.576, 0.774, 6.228], [6.12, 1.372, 5.547], [6.996, 5.216, 7.51], [7.029, 0.372, 6.483], [2.681, 4.721, 10.092], [2.605, 8.134, 6.494], [6.599, 0.377, 8.107], [6.583, 7.89, 6.037], [1.407, 2.144, 18.357], [3.341, 9.688, 19.39], [6.322, 5.982, 23.661], [1.403, 0.734, 21.855], [5.887, 4.023, 17.204], [2.514, 9.481, 22.137], [2.561, 5.963, 20.03], [9.18, 4.232, 21.657], [6.129, 5.244, 15.579], [1.377, 6.25, 18.476], [1.569, 9.407, 16.616], [8.73, 4.218, 19.44], [3.879, 2.484, 23.626], [4.228, 1.528, 15.905], [-0.073, 0.73, 23.243], [3.933, 0.734, 21.661], [9.128, 2.483, 23.617], [2.517, 2.483, 22.146], [7.764, 5.981, 22.134], [9.126, 5.986, 23.613], [6.323, 9.477, 23.662], [2.66, 2.352, 20.003], [1.07, 2.482, 23.67], [5.178, 0.728, 23.246], [3.93, 4.231, 21.662], [8.323, 9.494, 20.042], [7.754, 4.101, 17.75], [6.649, 4.229, 21.855], [3.583, 9.195, 17.432], [5.177, 7.728, 23.24], [6.017, 2.323, 16.056], [5.178, 4.23, 23.247], [7.765, 2.48, 22.139], [7.787, 6.001, 20.044], [2.697, 7.334, 17.34], [1.4, 4.232, 21.856], [4.934, 5.322, 18.436], [5.356, 8.224, 17.712], [9.177, 7.73, 21.65], [6.65, 0.73, 21.852], [10.055, 5.667, 18.971], [0.326, 8.077, 18.818], [8.977, 0.898, 19.479], [-0.075, 4.231, 23.245], [6.713, 9.606, 17.246], [2.514, 5.983, 22.14], [1.069, 5.984, 23.664], [9.181, 0.735, 21.655], [8.343, 8.239, 17.708], [3.928, 7.729, 21.656], [6.322, 2.478, 23.666], [4.366, 0.917, 19.531], [7.811, 2.437, 20.06], [4.961, 2.8, 18.774], [10.117, 9.514, 17.184], [3.738, 3.65, 16.219], [10.177, 2.758, 19.145], [-0.054, 7.708, 16.164], [2.111, 4.164, 18.224], [-0.075, 7.731, 23.237], [0.327, 0.397, 18.58], [1.396, 7.732, 21.845], [3.88, 9.479, 23.612], [7.764, 9.48, 22.132], [3.719, 4.258, 19.51], [5.98, 10.676, 18.819], [6.648, 7.731, 21.844], [1.071, 9.478, 23.662], [9.01, 7.584, 19.488], [9.129, 9.482, 23.607], [3.878, 5.984, 23.617], [8.428, 10.868, 17.619], [7.613, 6.892, 15.843], [1.335, 7.112, 14.129], [9.526, 3.42, 14.354], [8.386, 2.169, 15.918], [8.236, 10.629, 13.1], [3.112, 0.692, 14.458], [3.208, 1.07, 17.632], [2.098, 4.102, 15.926], [2.192, 4.256, 14.182], [1.198, 2.679, 16.311], [7.535, 9.231, 15.303], [7.602, 4.852, 13.248], [1.613, 7.643, 15.814], [8.286, 7.243, 11.418], [5.987, 5.142, 13.817], [0.676, 1.405, 14.057], [5.181, 7.279, 19.724], [3.166, 8.554, 15.139], [1.378, 5.634, 16.341], [9.023, 3.728, 12.841]]}, "run_times": ["melt and quench of 2 cells with the learned potential PET-MAD, 64 runs (164 atoms): 2,254 to 5,257 s each on 4 vCPUs (AMD EPYC, Intel Xeon).", "r²SCAN relaxation, 126 runs (164 atoms): 85 to 1,202 s each on 16 vCPUs (AMD EPYC, Intel Xeon).", "HSE06 single point, 4 runs (164 atoms): 884 to 1,703 s each on 16 vCPUs (Intel Xeon)."]}